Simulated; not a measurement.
{"formula": "LaMgNiAl", "space_group": "Cmc2_1", "property": "Bader charges", "method": {"name": "r²SCAN, with Bader's analysis of the density", "program": "our DFT code", "known_error": "In our tests on over 100 crystals, our DFT code's and VASP's mean charges of an element differed by 0.01 e in the median, and by about 0.3 e at most, in perchlorates, where our DFT code's match a calculation with all the electrons."}, "notes": ["A Bader charge is not an oxidation state: in a salt it's usually smaller, and in an alloy it also counts how the atoms share the space.", "Our own script averages the atoms' charges, and gives any maximum of the density on a bond between two like atoms of a non-metal or metalloid to those atoms.", "Electrons between the atoms, as in an electride, count as an atom's unless the density has a maximum there."], "values": {"mean_charges_e": {"La": 1.1, "Mg": 1.4, "Ni": -2.1, "Al": -0.39}, "mean_basin_volumes_Å3": {"La": 24.4, "Mg": 7.5, "Ni": 26.2, "Al": 23.4}}, "structure": {"cell": {"a": 4.409, "b": 9.835, "c": 7.514}, "sites": [["La", "4a", 0, 0.0521, 0], ["Mg", "4a", 0, 0.3413, 0.1872], ["Ni", "4a", 0, 0.212, 0.4896], ["Al", "4a", 0, 0.3369, 0.7957]], "relaxed_in": "r²SCAN", "starting_structure": "a calculated one from the Open Quantum Materials Database"}, "ground_state": {"method": "r²SCAN", "program": "our DFT code", "energy_above_hull_meV_per_atom": 27, "magnetic_order": "none"}, "run_times": {"this_property": ["Our DFT code, r²SCAN single point with Bader charges (8 atoms, 600 k-points): 57 s on 4 vCPUs (AMD EPYC)."]}}